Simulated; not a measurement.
{"formula": "ZrCr2Al4", "space_group": "I4/mmm", "property": "Bader charges", "method": {"name": "r²SCAN, with Bader's analysis of the density", "program": "our DFT code", "known_error": "In our tests on over 100 crystals, our DFT code's and VASP's mean charges of an element differed by 0.01 e in the median, and by about 0.3 e at most, in perchlorates, where our DFT code's match a calculation with all the electrons."}, "notes": ["A Bader charge is not an oxidation state: in a salt it's usually smaller, and in an alloy it also counts how the atoms share the space.", "Our own script averages the atoms' charges, and gives any maximum of the density on a bond between two like atoms of a non-metal or metalloid to those atoms.", "Electrons between the atoms, as in an electride, count as an atom's unless the density has a maximum there.", "The remaining notes are on the crystal's structure and ground state.", "r²SCAN puts the magnetic metals Cr, Fe and Co too low in energy beside many of their compounds, so one that has been made can seem unstable, most of all where that element is among its competing phases.", "r²SCAN can give a metal moments that are too large, or that the real one lacks, and can choose the wrong order."], "structure": {"cell": {"a": 6.594, "c": 5.106}, "sites": [["Zr", "2a", 0, 0, 0], ["Cr", "4d", 0, 0.5, 0.25], ["Al", "8h", 0.3046, 0.3046, 0]], "relaxed_in": "r²SCAN", "starting_structure": "a calculated one from the Alexandria database"}, "values": {"mean_charges_e": {"Zr": 1.07, "Cr": -0.13, "Al": -0.21}, "mean_basin_volumes_Å3": {"Zr": 16.6, "Cr": 15.1, "Al": 16.0}}, "ground_state": {"method": "r²SCAN", "program": "our DFT code", "energy_above_hull_meV_per_atom": 68, "magnetic_order": "antiferromagnetic"}, "run_times": {"this_property": ["Our DFT code, r²SCAN single point with Bader charges (14 atoms, 384 k-points, spin-polarised): 17 s on 16 vCPUs (AMD EPYC)."]}}